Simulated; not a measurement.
{"formula": "TiZn2", "space_group": "P6_3/mmc", "property": "surface energy and work function", "of": {"face": "(0 0 0 1)", "terminations": ["3 Zn, with Ti at 1.50 Å beneath it as cut", "Ti, with Zn at 0.53 Å beneath it as cut"]}, "method": {"name": "r²SCAN on a slab", "program": "dft", "known_error": "In our r²SCAN tests on four faces of Fe and Ni, work functions were 0.25 to 1.0 eV too low, and Fe's mean surface energy matched measurement; other magnets' are untested."}, "notes": ["Those differ slightly, which adds to the error of any difference between the runs, and can by itself fail a check.", "The slab was started in the crystal's magnetic order, and no other was tried at the face.", "The surface stress is rough: in our test on one face of a metal, it went from 0.8 to 1.9 N/m with the mesh and the thickness.", "The moments are sizes, for each element's outermost atoms, however deep those lie. Each is within a sphere whose radius is about 0.4 of its atom's shortest bond, so a change in that bond at the face changes the value by that alone.", "The cut breaks 41.2 Ti–Zn (2.92 Å), 13.7 Zn–Zn (2.52 Å) and 4.6 Ti–Ti (2.99 Å) bonds per nm², for the two new faces together.", "The slab's two sides differ, so its energy and stress are their means, and any pair of numbers is in the order of the terminations.", "The slab is bare and stoichiometric. A learned potential (PET-OMat) chose its cut and starting positions, from which r²SCAN relaxed it, with its middle held. A reconstruction may have been missed, and no other thickness was tried.", "The remaining notes are on the crystal's structure and ground state.", "r²SCAN can give a metal moments that are too large, or that the real one lacks, and can choose the wrong order."], "values": {"mean_surface_energy_J_per_m2": 1.76, "work_function_eV": [4.69, 4.05], "mean_tensile_surface_stress_averaged_over_directions_N_per_m": 1.8, "outer_atoms_move_out_from_slab_middle_A": [{"Zn": 0.01}, {"Ti": -0.18}], "moment_within_spheres_of_topmost_atoms_μB": [{"Ti": 1.14}, {"Ti": 1.31}], "their_moment_within_spheres_in_the_crystal_μB": [{"Ti": 1.09}, {"Ti": 1.09}]}, "structure": {"cell": {"a": 5.022, "c": 8.108}, "sites": [["Ti", "4f", "1/3", "2/3", 0.0654], ["Zn", "2a", 0, 0, 0], ["Zn", "6h", 0.8287, 0.6574, 0.25]], "relaxed_in": "r²SCAN", "starting_structure": "a measured one from the Crystallography Open Database", "slab": {"atoms": 24, "thickness_A": 16.2, "surface_cell": {"a": 5.02, "b": 5.02, "gamma": 120.0}}}, "ground_state": {"method": "r²SCAN", "program": "dft", "energy_above_hull_meV_per_atom": 0, "magnetic_order": "ferromagnetic"}, "run_times": {"this_property": ["The learned potential PET-OMat, first guess at the structure, which DFT may not use (12 atoms): 10 s on 4 vCPUs (Intel Xeon).", "The learned potential PET-OMat, screening and relaxations of candidate slabs, 4 runs (at most 96 atoms): from 47 s (1 face) to 3.3 min (12 faces) on 16 vCPUs, summing to 6.4 min.", "r²SCAN relaxation in a fixed cell, 6 runs (spin-polarised, cell with vacuum): from 55 s (24 atoms, 64 k-points, 5 steps) to 7.0 min (72 atoms, 16 k-points, 4 steps) on 16 vCPUs (AMD EPYC), summing to 21 min.", "r²SCAN single point, 8 runs (spin-polarised): from 18 s (12 atoms, 968 k-points) to 6.1 min (72 atoms, 36 k-points, cell with vacuum) on 16 vCPUs (AMD EPYC), summing to 18 min.", "r²SCAN single point (72 atoms, 36 k-points, spin-polarised, cell with vacuum): 7.3 min on 32 vCPUs (AMD EPYC).", "r²SCAN single point (36 atoms, 66 k-points, spin-polarised, cell with vacuum): 13 min on 16 vCPUs (AMD EPYC).", "Together these used 19 vCPU-hours.", "These runs were for 6 cuts of its faces together."]}}